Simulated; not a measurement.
{"formula": "Ag3OsCl8", "space_group": "C222", "property": "electric field gradients and quadrupole couplings", "method": {"name": "r²SCAN+rVV10", "program": "dft", "known_error": "These runs use the DFT code's usual PAW data, as the ground state did."}, "notes": ["The gradients are for atoms at rest. Vzz is the tensor's principal value of largest size. A coupling is the size of eQVzz/h, for the isotope's tabulated quadrupole moment Q (Stone, IAEA, INDC(NDS)-0833, 2021). A site's number counts its element's sites in the structure's order.", "Spin–orbit coupling is left out, which can move the gradients at and beside Os. In our tests it moved some heavy elements' by next to nothing, and Bi's in Bi₂Se₃ by over half.", "We haven't compared a gradient at Os with measurement, so the known error doesn't cover it.", "The gradients are those of the magnetic state, whose order, uneven filling of the orbitals or slight distortion can give a site a gradient or an asymmetry that the structure's symmetry forbids. Where it makes a site's atoms differ, the largest is given. An NQR line leaves out the hyperfine field of that order, which would split it.", "The gradient at Os depends on how its open d shell is filled, which spin–orbit coupling, left out here, can change. In our tests on four salts of Fe with nearly degenerate d orbitals, the splittings were mostly 1.6 to 3 times too large.", "The remaining notes are on the crystal's structure and ground state.", "The ground state's two gaps alone don't show whether spin–orbit coupling has inverted the bands.", "Without a U, the gap in r²SCAN+rVV10 of a compound with moments on an open d shell can be several times too narrow.", "The magnetic orders were compared without spin–orbit coupling, which is strong on Os, and can change which is lowest.", "r²SCAN+rVV10 can choose the wrong magnetic order, or give one to a crystal that really has none."], "caution": "Some of these results are doubtful; see the notes after them.", "structure": {"cell": {"a": 7.044, "b": 10.63, "c": 7.894}, "sites": [["Ag", "2a", 0, 0, 0], ["Ag", "4k", 0.25, 0.25, 0.7657], ["Os", "2d", 0, 0, 0.5], ["Cl", "4g", 0, 0.2325, 0], ["Cl", "4h", 0, 0.219, 0.5], ["Cl", "8l", 0.2345, -0.0033, 0.7063]], "relaxed_in": "r²SCAN+rVV10", "starting_structure": "a calculated one from the Alexandria database"}, "values": {"sites": {"Ag1": {"Vzz_1e21_V_per_m2": -6.71, "asymmetry": 0.69}, "Ag2": {"Vzz_1e21_V_per_m2": 1.91, "asymmetry": 0.74}, "Os": {"Vzz_1e21_V_per_m2": -5.98, "asymmetry": 0.17, "Vzz_axis": "along c", "isotope": "189Os", "quadrupole_coupling_size_MHz": 124, "highest_NQR_line_MHz": 62.5}, "Cl1": {"Vzz_1e21_V_per_m2": -14.8, "asymmetry": 0.46, "isotope": "35Cl", "quadrupole_coupling_size_MHz": 29.3, "highest_NQR_line_MHz": 15.1}, "Cl2": {"Vzz_1e21_V_per_m2": -15.4, "asymmetry": 0.92, "isotope": "35Cl", "quadrupole_coupling_size_MHz": 30.4, "highest_NQR_line_MHz": 17.2}, "Cl3": {"Vzz_1e21_V_per_m2": 15.4, "asymmetry": 0.15, "isotope": "35Cl", "quadrupole_coupling_size_MHz": 30.4, "highest_NQR_line_MHz": 15.3}}}, "ground_state": {"method": "r²SCAN+rVV10", "program": "dft", "energy_above_hull_meV_per_atom": 39, "magnetic_order": "antiferromagnetic"}, "notes_on_the_results": {"notes": ["By Löwdin's projections in the DFT code, Os's d orbitals hold 6.33 electrons, and dxy + dx²−y² − (dxz + dyz)/2 − dz² is −0.09, with z along the axis of Vzz. These counts move charge from anions to cations, so they compare only between sites with like neighbours, and to about 0.03 electron. A positive imbalance makes Vzz more positive, but uneven p orbitals, which aren't counted, often outweigh it.", "Where the asymmetry is near 1, Vzz's sign and axis say little."]}, "run_times": {"this_property": ["r²SCAN+rVV10 single point with electric field gradients (24 atoms, 320 k-points, spin-polarised): 3.9 min on 16 vCPUs (Intel Xeon).", "r²SCAN+rVV10 single point with electric field gradients on a coarser k-mesh as a check (24 atoms, 192 k-points, spin-polarised): 3.5 min on 16 vCPUs (Intel Xeon).", "r²SCAN+rVV10 single point (24 atoms, 192 k-points, spin-polarised): 2.9 min on 16 vCPUs (Intel Xeon).", "Together these used 2.7 vCPU-hours."]}}